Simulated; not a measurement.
{"step": "ZrBr* + H* → Zr* + HBr*", "face": "D0₂₃-ZrAl₃(110)", "about": "Part of a network of reactions for the thermal atomic layer deposition of ZrAl3 on itself. The slab was cut from the crystal at rev-vdW-DF2's lattice (a = 4.007, c = 17.296 Å), and is 8.6 Å thick, with its lowest 57% of atoms held and Al outermost. In rev-vdW-DF2 it had the lowest surface energy of 26 endings of 5 low-index faces that aren't polar, each in its smallest cell, at chemical potentials midway between those of the film's equilibria with its two neighbouring solids. In rev-vdW-DF2's tests of this slab with Cl, CO and an adatom, a finer k-mesh than the energies' moved an energy of adsorption by up to 0.03 eV (1.9%), a wider cell (where the site was the same) by 0.01 eV (0.7%), and more held layers by 0.05 eV (3.6%), where the percentages are of those energies' mean size. The film is taken to be this form of the crystal, though it may grow in another, or be amorphous.", "method": "Plane-wave PAW DFT in our DFT code. rev-vdW-DF2 made the structures and vibrations, from starts that learned potentials proposed, and r²SCAN+rVV10, optB88-vdW and RPBE are single points on those structures. optB88-vdW is close kin to rev-vdW-DF2, so their agreement shows little, and RPBE has no dispersion, so it binds large fragments too weakly. A star marks what is adsorbed. Each fragment is alone in its cell on a clean face, where a film that grows is crowded and rough. Energies are electronic, with no zero-point energy unless they say so. The slab is Al66Zr18, with its lowest 48 atoms held, in a cell of 1.47 nm² by 25 Å, with a dipole correction. Its k-mesh is 2×2 shifted for structures and 3×3 shifted for energies, which are extrapolated from a Gaussian smearing of 0.2 eV. Each energy had a search for lower electronic states. rev-vdW-DF2's also tested for a magnet, and the other methods have spin only where it found one. Wavenumbers are with the slab held still, so by the reduced mass the stretch of a bond to one of its atoms is too low, by up to about half where that atom is much the lighter. Reactants and products are each at their lowest found, and apart, from runs that aren't among those timed here. Atoms count as bonded within 1.22 times the sum of their covalent radii plus 0.1 Å, and hollows of different stacking aren't told apart.", "search": "The learned potential PET-MAD began 18 scans and 40 guesses with the bonds half made, and refined the lowest, which it also tried at 24 other places. Another learned potential climbed from 32 copies of the lowest tops. DFT tried 4 of the lowest paths, and a lower one may exist. Moves between sites and conformers are taken to be faster than the step. One calculator jumped between all these structures, which is the likely cause of any warning on its trajectory's energy.", "known_errors": ["Against 15 barriers of small molecules on Ru, Rh, Ir and NiAl, derived from measurements (three are those of functionals that match molecular beams, one of them RPBE), the mean absolute error was 0.41 eV (46% of the mean size) in rev-vdW-DF2, 0.50 (55%) in r²SCAN+rVV10, 0.35 (39%) in optB88-vdW and 0.16 (18%) in RPBE. On average rev-vdW-DF2 put the 7 from the gas 0.56 eV (77%) too low, the 5 splittings on the surface 0.29 eV (31%) too low and the 3 recombinations 0.28 eV (22%) too high. In rev-vdW-DF2, 29 differences between them of over 0.2 eV (0.87 on average) were 58% off, and 86% had the right sign. So rev-vdW-DF2 missed our pass mark (0.2 eV and 25%, with differences under 50% off and 85% right in sign). RPBE met it. Trends between faces are barely tested. No measured case had a halogen, a precursor or a large ligand, or was on Mo or a silicide.", "In all 26 whole reactions that were checked against tabulated enthalpies (of metal halides, carbonyls and RuO₄), all four methods put the way from the gaseous precursor to the film too far uphill, by a mean 1.6 to 1.9 eV a molecule (47% to 57% of the mean size). Their spread doesn't show this error, and how it's shared among the steps is unknown.", "A random 162 steps were searched again on PET-MAD alone, about three times as hard and from another seed. In rev-vdW-DF2 its top was over 0.1 eV lower (about 14% of a typical barrier) in 24, and that much higher in 11. Only 10 of the lower ones were converged saddles that lead to the products, and those were at most 0.5 eV lower.", "As a test of the program alone, VASP made r²SCAN+rVV10 single points on the same structures for 1099 steps of smaller fragments without spin. Its barriers differed from our DFT code's by a mean 0.004 eV (0.6% of their mean size), and by at most 0.03."], "outcome": "The top is a saddle that was converged on DFT's forces, with a negative curvature along its mode. DFT relaxations from its two sides gave the structures before and after it. Those could stop at 0.05 eV/Å, so either may be a shelf and no true minimum.", "top_above_the_reactants_eV": {"rev-vdW-DF2": 2.61, "r²SCAN+rVV10": 2.76, "optB88-vdW": 2.66, "RPBE": 2.55, "range": "0.21 eV, 8% of their mean size (0.15 eV without RPBE)"}, "reaction_energy_eV": {"rev-vdW-DF2": 2.63, "r²SCAN+rVV10": 2.8, "optB88-vdW": 2.69, "RPBE": 2.61, "range": "0.19 eV, 7% of their mean size (0.17 eV without RPBE)", "signs": "agree"}, "rates": {"about": "By transition-state theory, at kT/h over the highest in free energy of the top and the two sides, with no tunnelling, diffusion or count of equivalent paths. Where two fragments meet, a constant is per site, and is to be multiplied by both coverages. The adsorbate's atoms vibrate harmonically on a rigid slab, with imaginary modes and those under 50 cm⁻¹ raised to that, which understates the entropy of what is loosely bound.", "°C": [200, 300, 400], "forward": {"rev-vdW-DF2_zero_point_change_to_the_top_eV": -0.02, "rev-vdW-DF2_prefactor_over_the_top_at_300_°C_per_s": "1.8e+13", "log10_rate_constant_per_s": {"rev-vdW-DF2": [-14.4, -9.5, -6.1], "r²SCAN+rVV10": [-16.0, -10.9, -7.2], "optB88-vdW": [-15.0, -10.0, -6.5], "RPBE": [-13.9, -9.0, -5.6], "range": [2.1, 1.9, 1.6], "range_without_RPBE": [1.6, 1.4, 1.1]}}, "backward": {"rev-vdW-DF2_zero_point_change_to_the_top_eV": 0.0, "rev-vdW-DF2_prefactor_over_the_top_at_300_°C_per_s": "2.7e+12", "log10_rate_constant_per_s": {"rev-vdW-DF2": [12.7, 12.7, 12.6], "r²SCAN+rVV10": [12.9, 12.8, 12.8], "optB88-vdW": [12.8, 12.7, 12.7], "RPBE": [13.0, 13.0, 12.9], "range": [0.3, 0.3, 0.3], "range_without_RPBE": [0.2, 0.1, 0.2]}}}, "in_rev-vdW-DF2": {"apart": {"ZrBr*": "Zr to 5 Al", "H*": "H to 2 Al", "Zr*": "Zr to 5 Al and 2 Zr", "HBr*": "no bond to the slab"}, "along_the_path": {"before": {"eV_against_the_top_on_the_structures_mesh": -2.79, "parting_Zr1–Br2_Å": 2.51, "forming_Br2–H3_Å": 3.66, "bonded": "Zr to 5 Al; H to 1 Al"}, "top": {"eV_against_the_top_on_the_structures_mesh": 0.0, "parting_Zr1–Br2_Å": 4.97, "forming_Br2–H3_Å": 1.48, "bonded": "Zr to 5 Al and 2 Zr"}, "after": {"eV_against_the_top_on_the_structures_mesh": -0.01, "parting_Zr1–Br2_Å": 5.17, "forming_Br2–H3_Å": 1.49, "bonded": "Zr to 5 Al and 2 Zr"}}, "at_the_top": {"bonds_to_the_slab_Å": {"Zr1–Al(s)": [2.68, 2.81, 2.81, 2.85, 2.86], "Zr1–Zr(s)": [3.84, 3.85]}, "own_bonds_Å": {"Br2–H3": 1.48}, "bader_charge_e": 0.46, "bader_charges_e": {"Zr1": 0.6, "Br2": -0.24, "H3": 0.1}, "work_function_eV": {"clean": 4.21, "with_it": 4.03}, "d_band_centre_of_the_bonded_atoms_when_clean_eV": 1.24, "largest_move_of_a_slab_atom_Å": 0.41, "wavenumbers_cm-1": "24i 19 38 113 121 147 177 305 1977", "structure_Å": "Zr1 0.00 0.00 1.14; Br2 -4.46 1.06 3.07; H3 -4.93 1.75 1.86; Zr(s) 2.10 1.92 -1.46; Zr(s) -1.87 -2.11 -1.46; Al(s) 0.05 -0.03 -1.53; Al(s) 0.58 -2.55 0.12; Al(s) 2.56 -0.52 0.12; Al(s) -0.49 2.48 -0.18; Al(s) -2.48 0.45 -0.20"}}, "notes": ["In r²SCAN+rVV10, optB88-vdW, RPBE the top lies below the reactants or the products, so the barrier is only the rise to the higher of those."], "notes_on_the_results": {"doubts": ["The minimum just before the top, with the reactants side by side, lies 0.22 eV below them apart, so the barrier from there is that much higher."]}, "run_times": ["a search for a fragment's poses with the learned potential PET-MAD (86 atoms): 149 s on 16 vCPUs (AMD EPYC).", "a search for a step's saddles with the learned potential PET-MAD (87 atoms): 2,864 s on 16 vCPUs (AMD EPYC).", "rev-vdW-DF2 search for a saddle and its ends in our DFT code, with the learned potential PET-MAD choosing the steps, 2 runs (87 atoms): 254 to 1,121 s each on 16 vCPUs (Intel Xeon).", "rev-vdW-DF2 relaxation of a slab in our DFT code (84 atoms): 34 s on 16 vCPUs (Intel Xeon).", "rev-vdW-DF2 single point on a slab in our DFT code, with a search for lower electronic states, 3 runs (84 to 87 atoms): 63 to 272 s each on 16 vCPUs (AMD EPYC, Intel Xeon).", "r²SCAN+rVV10 single point on a slab in our DFT code, with a search for lower electronic states, 2 runs (84 to 87 atoms): 99 to 136 s each on 16 vCPUs (AMD EPYC, Intel Xeon).", "optB88-vdW single point on a slab in our DFT code, with a search for lower electronic states, 2 runs (84 to 87 atoms): 31 to 56 s each on 16 vCPUs (AMD EPYC).", "RPBE single point on a slab in our DFT code, with a search for lower electronic states, 2 runs (84 to 87 atoms): 31 to 95 s each on 16 vCPUs (AMD EPYC, Intel Xeon).", "searches for saddles and their ends with a learned potential, and not DFT (87 atoms): 14 s on one shared H100.", "rev-vdW-DF2 force constants of an adsorbate by finite differences in our DFT code (87 atoms): 266 s on 16 vCPUs (Intel Xeon)."]}